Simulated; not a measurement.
{"formula": "Cs2IrAgH6", "space_group": "P-3m1", "property": "Mössbauer parameters", "of": {"nucleus": "193Ir"}, "method": {"name": "r²SCAN", "program": "dft", "known_error": "These runs use's own PAW data, which differ from the ground state's."}, "notes": ["Spin–orbit coupling is left out, which can move the gradients at and beside Ir. In our tests it moved some heavy elements' by next to nothing, and Bi's in Bi₂Se₃ by over half.", "The remaining notes are on the crystal's structure and ground state.", "The gap in r²SCAN is typically 20 to 30% too narrow, by our tests.", "With spin–orbit coupling a gap in r²SCAN is usually too narrow, so it needn't be nearer the real one than the gap without."], "structure": {"cell": {"a": 6.249, "c": 5.359}, "sites": [["Cs", "2d", "1/3", "2/3", 0.259], ["Ir", "1a", 0, 0, 0], ["Ag", "1b", 0, 0, 0.5], ["H", "6i", 0.1301, 0.8699, 0.8289]], "relaxed_in": "r²SCAN", "starting_structure": "a calculated one from the Alexandria database"}, "values": {"sites": {"Ir": {"isomer_shift_mm_per_s": 0.09, "quadrupole_splitting_mm_per_s": 1.36, "Vzz_1e21_V_per_m2": 8.79, "asymmetry": 0, "Vzz_axis": "along c"}}}, "ground_state": {"method": "r²SCAN", "program": "dft", "energy_above_hull_meV_per_atom": 7, "magnetic_order": "none"}, "notes_on_the_results": {"notes": ["The parameters are for atoms at rest. Velocities are for the γ ray of 73 keV. The splitting has the sign of eQVzz, for the ground level's tabulated quadrupole moment Q of +751 mb (Stone, IAEA, INDC(NDS)-0833, 2021).", "By Löwdin's projections in the DFT code, Ir's d orbitals hold 8.03 electrons, and dxy + dx²−y² − (dxz + dyz)/2 − dz² is +0.03, with z along the axis of Vzz. These counts move charge from anions to cations, so they compare only between sites with like neighbours, and to about 0.03 electron. A positive imbalance makes Vzz more positive, but uneven p orbitals, which aren't counted, often outweigh it.", "The isomer shift is against Ir metal, from the density at the nucleus by a straight line that is fitted to the measured shifts of 7 sites. So few sites make the known error itself unsure, and five of them are complex ions, which we calculated in salts of our own choice."]}, "run_times": {"this_property": ["r²SCAN single point with electric field gradients (10 atoms, 243 k-points): 10 s on 4 vCPUs (Intel Xeon).", "r²SCAN single point (10 atoms, 243 k-points): 9 s on 4 vCPUs (Intel Xeon).", "Together these used 76 vCPU-seconds."]}}